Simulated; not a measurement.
{"formula": "La2AgAu3", "space_group": "Fmmm", "property": "Bader charges", "method": {"name": "r²SCAN, with Bader's analysis of the density", "program": "our DFT code", "known_error": "In our tests on over 100 crystals, our DFT code's and VASP's mean charges of an element differed by 0.01 e in the median, and by about 0.3 e at most, in perchlorates, where our DFT code's match a calculation with all the electrons."}, "notes": ["A Bader charge is not an oxidation state: in a salt it's usually smaller, and in an alloy it also counts how the atoms share the space.", "Our own script averages the atoms' charges, and gives any maximum of the density on a bond between two like atoms of a non-metal or metalloid to those atoms.", "Electrons between the atoms, as in an electride, count as an atom's unless the density has a maximum there.", "The values leave out spin–orbit coupling."], "values": {"mean_charges_e": {"La": 1.63, "Ag": -0.46, "Au": -0.93}, "mean_basin_volumes_Å3": {"La": 22.1, "Ag": 22.5, "Au": 26.5}}, "structure": {"cell": {"a": 7.447, "b": 9.51, "c": 16.504}, "sites": [["La", "8f", 0.25, 0.25, 0.25], ["La", "8g", 0.2482, 0, 0], ["Ag", "8i", 0, 0, 0.3333], ["Au", "8i", 0, 0, 0.1681], ["Au", "16m", 0, 0.2476, 0.4161]], "relaxed_in": "r²SCAN", "starting_structure": "a calculated one from the Open Quantum Materials Database"}, "ground_state": {"method": "r²SCAN", "program": "our DFT code", "energy_above_hull_meV_per_atom": 8, "magnetic_order": "none"}, "run_times": {"this_property": ["Our DFT code, r²SCAN single point with Bader charges (12 atoms, 320 k-points): 18 s on 16 vCPUs (AMD EPYC)."]}}